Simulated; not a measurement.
{"formula": "KCuRhBr6", "space_group": "C2", "property": "refractive index and optical absorption", "method": {"name": "r²SCAN+rVV10 by independent particles, moved to HSE06's gap, without excitons, local fields, phonons or spin–orbit coupling", "program": "dft", "known_error": "We have no test on magnets, and in our tests on 54 other crystals with direct gaps over 1.2 eV, it missed the refractive index measured below the gap by 3% on average."}, "notes": ["The onsets share the error of HSE06's gap. In our tests on 44 magnetic insulators of 3d metals, HSE06 missed the measured gap, mostly an edge of absorption, by 0.7 eV on average, and was usually too wide.", "Coordinates of k are in the reciprocal axes of the conventional cell.", "The remaining notes are on the crystal's structure and ground state.", "r²SCAN binds monovalent Cu in halides too weakly against divalent Cu and the metal, by 0.3 to 0.5 eV for each Cu atom in our tests against measurement. So it makes the real CuCl, CuBr and CuI unstable, and halides with less Cu too stable.", "Without a U, the gap in r²SCAN+rVV10 of a compound with moments on an open d shell can be several times too narrow.", "r²SCAN+rVV10 can choose the wrong magnetic order, or give one to a crystal that really has none."], "caution": "Some of these results are doubtful; see the notes after them.", "values": {"refractive_index_at_long_wavelengths": 2.12, "electronic_permittivity": 4.49, "refractive_index_at_589_nm": 2.24, "refractive_index_at_589_nm_by_polarisation": {"at 9° from c": 2.01, "nearly perpendicular to the bc plane": 2.3, "along b": 2.39}, "birefringence_at_long_wavelengths": 0.176, "birefringence_at_589_nm": 0.386, "abbe_number": null, "onset_of_direct_absorption_at_1_per_μm_eV": 1.84, "onset_above_band_gap_eV": 0.07, "onset_of_direct_absorption_at_10_per_μm_eV": 2.89, "direct_absorption_at_589_nm_per_μm": 0.38, "efficiency_of_an_ideal_solar_cell_0.5_μm_thick_by_direct_absorption_percent": 23.4}, "structure": {"cell": {"a": 6.444, "b": 11.461, "c": 7.162, "beta": 90.92}, "sites": [["K", "2a", 0, 0, 0], ["Cu", "2b", 0, 0.3353, 0.5], ["Rh", "2b", 0, 0.6731, 0.5], ["Br", "4c", 0.1417, 0.5157, 0.3043], ["Br", "4c", 0.1846, 0.823, 0.3109], ["Br", "4c", 0.193, 0.1875, 0.2859]], "relaxed_in": "r²SCAN+rVV10", "starting_structure": "a calculated one from the Alexandria database"}, "ground_state": {"method": "r²SCAN+rVV10", "program": "dft", "energy_above_hull_meV_per_atom": 62, "magnetic_order": "ferromagnetic", "kind_of_order_is_decided_in_this_method": false}, "notes_on_the_results": {"notes": ["Every transition is moved up by 1.46 eV, which makes the least direct gap 1.84 eV, as in HSE06. The band gap in HSE06 is 1.77 eV, and without phonons nothing is absorbed between the two.", "The transition across r²SCAN+rVV10's least direct gap, at a point near k = (0.43, 0, −0.43), is forbidden or nearly so: its Kane energy 2|p|²/m is under 0.01 eV. No transition at that point up to 3.0 eV higher has a mean Kane energy of 1 eV.", "The polarisations' onsets lie close together: their spread, from where one reaches 1 per μm to where all do, is 0.01 eV.", "Up to 9 eV, the mean ε₂, smoothed by 0.1 eV, has 6 peaks, of which the lowest in energy and the most prominent are 0.96 at 2.0 eV, 3.4 at 3.7 eV, 4.4 at 5.0 eV and 2.9 at 6.6 eV.", "Light of 589 nm lies above the direct gap, so the index there is the real part of a complex one, which we haven't tested and which can change fast with the wavelength. The mean index doesn't rise from 656 nm to 486, where it is 2.50 and 2.29, so it has no Abbe number.", "Sunlight (AM1.5G) offers 20.4 mA/cm² above the band gap of 1.77 eV, of which a film 500 nm thick on a mirror, with no reflection at its front, absorbs 17.3 by direct transitions. With only the radiative loss of a perfect absorber with that gap, a film's efficiency would be 23.4%. That is as uncertain as the absorption near the edge.", "The shift exceeds the gap that it corrects, so the strength of the absorption near the edge is uncertain. Where that absorption is strong, the index is uncertain too, even at long wavelengths. In a magnet one shift for all transitions is crude, and those within an ion's own shell, which colour many such crystals, are missing.", "The remaining notes are on the crystal's structure and ground state.", "The crystal's relaxation began in space group P312 with 9 atoms in the primitive cell, and didn't keep that symmetry.", "The magnetic order is undecided, since the lowest states are too close to rank with confidence."]}, "run_times": {"this_property": ["HSE06 single point with band energies (9 atoms, 36 k-points, bands at 7 k-points, spin-polarised): 61 s on 16 vCPUs (Intel Xeon).", "r²SCAN+rVV10 single point with independent-particle optics (9 atoms, 144 k-points, 36-point k-mesh for the optics, 96 bands, k·p interpolation between the k-points, spin-polarised): 45 s on 16 vCPUs (Intel Xeon).", "r²SCAN+rVV10 single point with independent-particle optics (9 atoms, 144 k-points, 1 k-point for the optics, 18 empty bands, spin-polarised): 52 s on 16 vCPUs (Intel Xeon).", "Together these used 42 vCPU-minutes."]}}